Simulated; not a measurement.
{"formula": "SrCr2As2", "space_group": "I4/mmm", "property": "electric field gradients and quadrupole couplings", "method": {"name": "r²SCAN", "program": "dft", "known_error": "In our tests on 74 crystals, none a known magnet or with a U, 83 quadrupole couplings lay typically 10% from the measured ones, but small ones can be far off, and in four salts with nearly degenerate d orbitals Fe's Mössbauer splittings were mostly 1.6 to 3 times too large."}, "notes": ["The gradients are for atoms at rest. Vzz is the tensor's principal value of largest size. A coupling is the size of eQVzz/h, for the isotope's tabulated quadrupole moment Q (Stone, IAEA, INDC(NDS)-0833, 2021).", "The gradients are those of the magnetic state, whose order, uneven filling of the orbitals or slight distortion can give a site a gradient or an asymmetry that the structure's symmetry forbids. Where it makes a site's atoms differ, the largest is given. An NQR line leaves out the hyperfine field of that order, which would split it.", "The remaining notes are on the crystal's structure and ground state.", "r²SCAN can give a metal moments that are too large, or that the real one lacks, and can choose the wrong order.", "r²SCAN's large moments on Cr made several metals' volumes over 5% too large in our tests."], "caution": "Some of these results are doubtful; see the notes after them.", "structure": {"cell": {"a": 4.092, "c": 12.479}, "sites": [["Sr", "2a", 0, 0, 0], ["Cr", "4d", 0, 0.5, 0.25], ["As", "4e", 0, 0, 0.3677]], "relaxed_in": "r²SCAN", "starting_structure": "a calculated one from the Materials Project"}, "values": {"sites": {"Sr": {"Vzz_1e21_V_per_m2": -1.66, "asymmetry": 0.0, "isotope": "87Sr", "quadrupole_coupling_size_MHz": 12.3, "highest_NQR_line_MHz": 2.05}, "Cr": {"Vzz_1e21_V_per_m2": 2.13, "asymmetry": 0.0, "isotope": "53Cr", "quadrupole_coupling_size_MHz": 7.71, "highest_NQR_line_MHz": 3.86}, "As": {"Vzz_1e21_V_per_m2": 6.92, "asymmetry": 0.0, "Vzz_axis": "along c", "isotope": "75As", "quadrupole_coupling_size_MHz": 52.1, "highest_NQR_line_MHz": 26.0}}}, "ground_state": {"method": "r²SCAN", "program": "dft", "energy_above_hull_meV_per_atom": 0, "magnetic_order": "antiferromagnetic"}, "notes_on_the_results": {"notes": ["By Löwdin's projections, As's p orbital along the axis of Vzz holds 1.26 electrons, and the two across it 1.35 each on average. These counts move charge from anions to cations, so they compare only between sites with like neighbours, and to about 0.03 electron. So small an imbalance says little about the gradient.", "At Sr and Cr, a coarser mesh of k-points may change the gradient by up to a quarter, or by 0.04 × 10²¹ V/m² where it is small."]}, "run_times": {"this_property": ["r²SCAN single point with electric field gradients, 2 runs (10 atoms, spin-polarised): 23 s (968 k-points) and 44 s (1,960 k-points) on 16 vCPUs.", "r²SCAN single point (10 atoms, 432 k-points, spin-polarised): 13 s on 16 vCPUs (AMD EPYC).", "Together these used 21 vCPU-minutes."]}}